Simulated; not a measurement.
{"material": "amorphous Sc₀.₆Si₀.₄O₁.₀₃N₀.₄₄ on Si", "family": "amorphous insulators on silicon, germanium and other cubic channels", "design": {"channel": "Si", "host": "Sc", "guest": "Si", "share": 0.4, "nitrogen": 0.3}, "what": "one cell of amorphous Sc₀.₆Si₀.₄O₁.₀₃N₀.₄₄", "formula": "Sc27N19O48Si18", "method": "Quenched from the melt with the learned potential PET-MAD, which also gave the vibrations, and relaxed with its cell in r²SCAN (our DFT code). The gap with vibrations is from one snapshot, so its difference from the gap at rest is noisy. A gap is at Γ. It passes over one filled level for every 20 anions, and up to as many empty ones that are spread over fewer than ten atoms. The optical permittivity is from r²SCAN in VASP.", "check_against_measurements": {"summary": "This method failed its check, against internal photoemission from one group on 12 channels and photoemission from seven groups on silicon. Between channels, a change in the insulator's conduction edge over the channel's valence edge was 0.68 eV off (root mean square), where 0.5 was allowed and predicting no change gives 0.70. A change of insulator was 0.69 eV off for electrons, against 0.64, and 0.87 for holes, against 0.92. Without silica, both were about twice as far off as predicting no change. Against internal photoemission, the conduction edges of insulators other than silica lay 0.5 eV too low on silicon, on average, and 0.5 eV too high on germanium. Barriers for holes were 0.7 eV too high on average, and Al₂O₃'s and HfO₂'s on silicon 0.9 to 2.3 eV too high. Nine of the alloy channels weren't compared, SiGe among them. The channel's gap, which the barrier for electrons subtracts, is unchecked, as are the density, the permittivity and the bonds.", "properties": {}}, "caveats": ["By our own rule, a cell is partly crystallised if its cations' strongest Bragg peak is over half a perfect crystal's. Glassy ones have 0.15 to 0.4 of it, and some lie between.", "The hybrid's gaps of these glasses can miss those of real films by about 2 eV either way. Silica's is 9.9 eV against a measured 8.9 (Afanas'ev and Stesmans, 2000)."], "quench_ps": 14.7, "partly_crystallised": false, "density_g_cm3": 3.271, "optical_permittivity_zz": 3.889, "gap_ev": {"r2scan": 3.706, "hse06": 4.599, "dielectric_dependent_pbe0": 5.424, "dielectric_dependent_pbe0_with_vibrations": 5.599}, "cations": {"Sc": {"anions_around": 5.815, "median_bond_angstrom": 2.16}, "Si": {"anions_around": 4.0, "median_bond_angstrom": 1.679}}, "largest_force_left_ev_angstrom": 0.03, "structure_from_learned_potential": {"lattice_angstrom": [[11.181, 0.0, 0.0], [0.0, 11.181, 0.0], [0.0, 0.0, 11.181]], "sites_fractional": [["Si", 0.1303, 0.4713, 0.1979], ["Sc", 0.6855, 0.8812, 0.2879], ["O", 0.3065, 0.7979, 0.3014], ["Sc", 0.2384, 0.9176, 0.9185], ["N", 0.2003, 0.2975, 0.8167], ["O", 0.77, 0.6305, 0.6596], ["Si", 0.2251, 0.1485, 0.796], ["Si", 0.5001, 0.9783, 0.0898], ["Si", 0.6564, 0.4051, 0.155], ["O", 0.4153, 0.1036, 0.4701], ["Sc", 0.0758, 0.0814, 0.5638], ["N", 0.1632, 0.0033, 0.2693], ["N", 0.3551, 0.7359, 0.5937], ["O", 0.3937, 0.983, 0.1886], ["N", 0.5886, 0.3814, 0.0219], ["O", 0.9504, 0.7695, 0.4928], ["O", 0.6525, 0.29, 0.253], ["O", 0.3662, 0.2736, 0.1635], ["O", 0.0527, 0.8364, 0.923], ["Si", 0.6176, 0.6473, 0.2001], ["N", 0.6467, 0.0591, 0.3537], ["O", 0.4194, 0.9203, 0.7213], ["N", 0.2784, 0.7509, 0.8359], ["Si", 0.0936, 0.7617, 0.5293], ["O", 0.8915, 0.0007, 0.8524], ["Si", 0.3938, 0.7702, 0.7372], ["N", 0.6112, 0.6555, 0.047], ["O", 0.6036, 0.4928, 0.7882], ["O", 0.8049, 0.5779, 0.4272], ["Si", 0.2439, 0.6645, 0.3096], ["O", 0.9855, 0.3532, 0.461], ["Sc", 0.3252, 0.9518, 0.5634], ["Si", 0.7299, 0.1861, 0.3294], ["Sc", 0.9347, 0.3274, 0.144], ["O", 0.9972, 0.4855, 0.2599], ["Si", 0.3146, 0.3917, 0.7823], ["Sc", 0.6047, 0.8846, 0.6514], ["Sc", 0.9897, 0.1225, 0.9656], ["O", 0.0919, 0.4126, 0.0711], ["Sc", 0.521, 0.533, 0.9393], ["Sc", 0.937, 0.5975, 0.7587], ["Si", 0.553, 0.0484, 0.4731], ["O", 0.5319, 0.1058, 0.0334], ["O", 0.9609, 0.178, 0.6544], ["O", 0.2127, 0.3963, 0.5287], ["O", 0.8698, 0.9139, 0.3316], ["Sc", 0.2466, 0.5753, 0.5492], ["O", 0.5327, 0.2181, 0.8334], ["N", 0.5781, 0.5052, 0.2488], ["Sc", 0.3908, 0.4139, 0.2818], ["Sc", 0.9835, 0.0292, 0.2282], ["O", 0.6902, 0.4117, 0.5998], ["N", 0.7958, 0.4434, 0.1158], ["O", 0.4038, 0.3377, 0.6777], ["Sc", 0.6339, 0.4168, 0.4187], ["Sc", 0.0529, 0.3958, 0.8882], ["O", 0.1234, 0.0634, 0.8613], ["Sc", 0.3277, 0.2469, 0.54], ["Sc", 0.1186, 0.6943, 0.0353], ["N", 0.0861, 0.5872, 0.8826], ["Sc", 0.8126, 0.0798, 0.7105], ["O", 0.8316, 0.538, 0.8928], ["N", 0.2428, 0.1063, 0.6496], ["O", 0.5283, 0.7316, 0.7872], ["N", 0.7247, 0.8177, 0.4991], ["O", 0.2723, 0.5273, 0.7327], ["Si", 0.9196, 0.8905, 0.9457], ["O", 0.6264, 0.9115, 0.1192], ["Si", 0.732, 0.6667, 0.5138], ["N", 0.5886, 0.6072, 0.5359], ["Sc", 0.4674, 0.7195, 0.4462], ["Sc", 0.7634, 0.373, 0.9181], ["N", 0.6154, 0.0741, 0.6134], ["O", 0.9734, 0.6874, 0.1314], ["O", 0.2256, 0.8511, 0.0848], ["O", 0.8975, 0.989, 0.5624], ["O", 0.0615, 0.1728, 0.1337], ["Sc", 0.8194, 0.625, 0.0507], ["O", 0.6592, 0.9429, 0.8099], ["Sc", 0.934, 0.6403, 0.3094], ["Sc", 0.5957, 0.259, 0.6794], ["O", 0.7441, 0.2639, 0.4531], ["Sc", 0.4507, 0.2653, 0.9994], ["N", 0.1923, 0.369, 0.2943], ["Sc", 0.5072, 0.047, 0.8453], ["O", 0.1601, 0.194, 0.4349], ["O", 0.9299, 0.9725, 0.0688], ["N", 0.2167, 0.5951, 0.1785], ["O", 0.4567, 0.9025, 0.9701], ["Sc", 0.8768, 0.3277, 0.6003], ["O", 0.3322, 0.0931, 0.8851], ["O", 0.5527, 0.7481, 0.2854], ["Si", 0.1825, 0.6438, 0.7823], ["O", 0.1452, 0.8998, 0.5393], ["O", 0.3804, 0.4219, 0.9087], ["O", 0.3497, 0.5861, 0.3826], ["N", 0.1329, 0.6691, 0.4124], ["Si", 0.2651, 0.9113, 0.2137], ["O", 0.8142, 0.7907, 0.9474], ["N", 0.1037, 0.6735, 0.6535], ["Sc", 0.2169, 0.1835, 0.2301], ["O", 0.9595, 0.4325, 0.7206], ["O", 0.7595, 0.2478, 0.7496], ["Sc", 0.6248, 0.8106, 0.9434], ["O", 0.8573, 0.1709, 0.2582], ["O", 0.7591, 0.695, 0.2251], ["N", 0.9179, 0.284, 0.9604], ["Si", 0.6483, 0.538, 0.6612], ["O", 0.5006, 0.9051, 0.4853], ["Si", 0.86, 0.8832, 0.4748], ["Si", 0.1221, 0.3393, 0.4282], ["O", 0.4647, 0.3506, 0.4284]]}, "structure_after_r2scan": {"lattice_angstrom": [[11.204, -0.177, 0.059], [-0.177, 11.176, -0.051], [0.059, -0.051, 11.168]], "sites_fractional": [["Si", 0.1346, 0.4687, 0.1972], ["Sc", 0.6884, 0.8837, 0.2872], ["O", 0.3025, 0.8033, 0.3031], ["Sc", 0.2244, 0.9185, 0.9183], ["N", 0.2064, 0.2951, 0.8182], ["O", 0.7721, 0.6261, 0.6536], ["Si", 0.2269, 0.1464, 0.798], ["Si", 0.5031, 0.9827, 0.0921], ["Si", 0.6574, 0.4071, 0.1508], ["O", 0.4185, 0.1034, 0.4767], ["Sc", 0.0769, 0.076, 0.5694], ["N", 0.1645, 0.0084, 0.2669], ["N", 0.3622, 0.7291, 0.5993], ["O", 0.3959, 0.9862, 0.1906], ["N", 0.5929, 0.3838, 0.0159], ["O", 0.9503, 0.765, 0.4841], ["O", 0.6525, 0.2912, 0.2471], ["O", 0.3665, 0.2793, 0.1602], ["O", 0.0492, 0.8376, 0.9247], ["Si", 0.6183, 0.6488, 0.2017], ["N", 0.644, 0.0606, 0.3479], ["O", 0.4271, 0.9147, 0.723], ["N", 0.2698, 0.7552, 0.8352], ["Si", 0.0909, 0.7562, 0.5285], ["O", 0.8897, 0.003, 0.8584], ["Si", 0.3939, 0.7659, 0.7449], ["N", 0.6124, 0.6571, 0.0495], ["O", 0.6046, 0.4814, 0.7806], ["O", 0.7993, 0.5714, 0.4206], ["Si", 0.2455, 0.6662, 0.3105], ["O", 0.9902, 0.3611, 0.4651], ["Sc", 0.3274, 0.9497, 0.5674], ["Si", 0.7286, 0.1879, 0.321], ["Sc", 0.9322, 0.3311, 0.1432], ["O", 0.0002, 0.4801, 0.2569], ["Si", 0.3172, 0.3953, 0.7816], ["Sc", 0.6067, 0.891, 0.6469], ["Sc", 0.9879, 0.1262, 0.9694], ["O", 0.0998, 0.4106, 0.0686], ["Sc", 0.5291, 0.5387, 0.9301], ["Sc", 0.9311, 0.595, 0.7616], ["Si", 0.5543, 0.0499, 0.4707], ["O", 0.5321, 0.1105, 0.0325], ["O", 0.9575, 0.1768, 0.6477], ["O", 0.2178, 0.3957, 0.53], ["O", 0.8706, 0.9265, 0.3401], ["Sc", 0.2465, 0.5752, 0.5505], ["O", 0.5197, 0.2153, 0.8278], ["N", 0.5795, 0.5048, 0.247], ["Sc", 0.3945, 0.4168, 0.2819], ["Sc", 0.9853, 0.0339, 0.23], ["O", 0.6923, 0.406, 0.5939], ["N", 0.7985, 0.4486, 0.1154], ["O", 0.4049, 0.3458, 0.6742], ["Sc", 0.6388, 0.415, 0.413], ["Sc", 0.0591, 0.395, 0.8866], ["O", 0.1169, 0.0667, 0.8598], ["Sc", 0.3297, 0.2491, 0.539], ["Sc", 0.1198, 0.6933, 0.0392], ["N", 0.0781, 0.5882, 0.8851], ["Sc", 0.811, 0.0784, 0.7162], ["O", 0.8158, 0.5468, 0.8901], ["N", 0.2452, 0.1028, 0.6515], ["O", 0.518, 0.7181, 0.8063], ["N", 0.7239, 0.8126, 0.4953], ["O", 0.2635, 0.5267, 0.7362], ["Si", 0.9183, 0.8926, 0.9487], ["O", 0.6284, 0.9178, 0.1203], ["Si", 0.7319, 0.6624, 0.5098], ["N", 0.5893, 0.5997, 0.534], ["Sc", 0.4723, 0.7168, 0.45], ["Sc", 0.7669, 0.3744, 0.9122], ["N", 0.6214, 0.0742, 0.6094], ["O", 0.9739, 0.6872, 0.1351], ["O", 0.2244, 0.8524, 0.0861], ["O", 0.8999, 0.973, 0.5795], ["O", 0.0618, 0.1772, 0.1352], ["Sc", 0.818, 0.6293, 0.051], ["O", 0.6587, 0.9437, 0.8081], ["Sc", 0.9353, 0.6331, 0.3077], ["Sc", 0.5952, 0.2586, 0.6794], ["O", 0.7479, 0.2654, 0.4444], ["Sc", 0.4516, 0.2692, 0.9961], ["N", 0.1943, 0.3703, 0.296], ["Sc", 0.5049, 0.0434, 0.8495], ["O", 0.1562, 0.1937, 0.4389], ["O", 0.9303, 0.972, 0.0734], ["N", 0.2168, 0.5975, 0.1791], ["O", 0.4611, 0.9028, 0.9736], ["Sc", 0.8763, 0.3254, 0.5978], ["O", 0.3268, 0.0838, 0.8867], ["O", 0.553, 0.7488, 0.2864], ["Si", 0.1758, 0.6439, 0.7832], ["O", 0.1477, 0.8941, 0.5401], ["O", 0.3841, 0.4294, 0.9066], ["O", 0.3507, 0.5893, 0.381], ["N", 0.1346, 0.6637, 0.4144], ["Si", 0.2652, 0.9148, 0.2145], ["O", 0.8115, 0.7929, 0.9494], ["N", 0.0996, 0.6697, 0.6531], ["Sc", 0.2175, 0.188, 0.2274], ["O", 0.9503, 0.4281, 0.729], ["O", 0.7555, 0.2462, 0.7519], ["Sc", 0.6236, 0.8128, 0.9476], ["O", 0.8541, 0.1741, 0.2472], ["O", 0.7595, 0.6998, 0.2267], ["N", 0.9195, 0.2869, 0.9582], ["Si", 0.6496, 0.5307, 0.6554], ["O", 0.5017, 0.9054, 0.4847], ["Si", 0.8614, 0.8791, 0.4778], ["Si", 0.1248, 0.3391, 0.4306], ["O", 0.4646, 0.3489, 0.4248]]}, "run_times": ["r²SCAN and HSE06 on the channel's crystal in our DFT code (8 atoms): 26 s on 16 vCPUs (Intel Xeon).", "melt, quench and vibrations of the glass with PET-MAD, 6 runs (112 atoms): 1,580 to 2,376 s each on 4 vCPUs (AMD EPYC, Intel Xeon).", "r²SCAN relaxation of the glass in our DFT code, 6 runs (112 atoms): 109 to 357 s each on 16 vCPUs (AMD EPYC, Intel Xeon).", "levels of the glass in our DFT code, once with HSE06 and twice with dielectric-dependent PBE0, 6 runs (112 atoms): 243 to 431 s each on 16 vCPUs (AMD EPYC, Intel Xeon).", "melt and quench of the insulator on the channel with PET-MAD, 10 runs (231 atoms): 549 to 1,728 s each on 16 vCPUs (AMD EPYC, Intel Xeon).", "r²SCAN relaxation of the stack in our DFT code, 10 runs (231 atoms): 118 to 275 s each on 16 vCPUs (AMD EPYC, Intel Xeon)."]}